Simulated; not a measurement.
{"material": "I4₁md TaAs(101) on Im-3m Mo(110)", "family": "joints between two conductors", "design": {"substrate": "Mo", "film": "TaAs", "fit": 1}, "method": "One abrupt interface between two stoichiometric slabs in vacuum, at 0 K, with the film strained to the substrate. Indices are on the axes of each space group's standard setting. Each crystal was relaxed beforehand in r²SCAN+rVV10 in VASP. The learned potential PET-MAD ranked its faces and endings, and with D3 chose the arrangement, and but for magnetic metals and some other magnets set the film's thinning and inner displacements and each slab's far face, which DFT holds as they are. r²SCAN+rVV10 in our DFT code (PAW, 480 eV, dipole correction) relaxed up to 6 Å on each side of the interface, and the same atoms of each slab alone, for up to three pairs of endings. The values are those of the pair with the highest work of separation less the cost of its two cuts, which is the potential's less what the bare slabs gain in DFT.", "check_against_measurements": {"summary": "The works were compared with published values for 30 pairs. The 6 pairs of solid elements, whose values rest on estimated surface energies, were 0.27 J/m² off (root mean square), but the 24 of a metal on a carbide, nitride or boride, mostly measured as liquid drops and then raised by 28% (the median by which the solid metals' calculated surface energies exceed their liquids' measured surface tensions), were 1.3 J/m² too high on average, and their differences hardly beat predicting none (1.15 against 1.26 J/m²). The work functions of 41 faces, nearly all of elements, were 0.31 eV off, and 0.11 eV too low on average. Works between other compounds, and the distance, are unchecked. About a fifth of the library was added after this comparison: most of its magnets, ordered alloys and semimetals, every crystal of over 24 atoms, and those with Pr, Nd or a noble gas.", "properties": {"work of separation": {"bar": "missed, with an error in a change of 1.18 J/m², against a bar of 0.45 and 1.44 for predicting no change", "least_change_taken_as_resolved": "1.45 J/m²"}, "contact potential": {"bar": "missed, with an error in a change of 0.41 eV, against a bar of 0.30 and 0.82 for predicting no change", "least_change_taken_as_resolved": "0.45 eV"}}}, "warnings": ["Nothing tests how far the two crystals would react in time, or whether this interface could be grown. Other faces, endings or oxygen contents can give very different values."], "caution": "Some of these results are doubtful; see the notes after them.", "substrate": {"formula": "Mo", "space_group": "Im-3m", "lattice_lengths_A": [3.149, 3.149, 3.149], "face": "(110)", "cells_in_the_ending": 1, "outer_planes_before_relaxing": "Mo, Mo at 2.2 Å", "bare_work_function_eV": 4.69}, "film": {"formula": "TaAs", "space_group": "I4_1md", "lattice_lengths_A": [3.437, 3.437, 11.67], "face": "(101)", "cells_in_the_ending": 1, "outer_planes_before_relaxing": "As, Ta at 0.6 Å, Ta at 1.4 Å, As at 2.5 Å", "on_the_relaxed_bare_face": "each element's outermost atom lies at a depth of 0.0 Å for As and 0.8 Å for Ta", "note": "The lattice lengths are the unstrained crystal's, and the bare levels the strained film's.", "bare_work_function_eV": 4.69}, "fit": "2 cells of TaAs(101) on 6 of Mo(110), with [1-1-1] along [001], in 42.1 Å² and 68 atoms; the film is strained by +2.6% and −2.0% in the plane and +0.1% along its normal", "values": {"work_of_separation_J_per_m2": 4.42, "shortest_distance_across_A": 2.5, "contact_potential_eV": -0.0}, "standard_errors": {}, "definitions": {"work_of_separation_J_per_m2": "The energy to part the interface into two relaxed slabs, with the film still strained.", "shortest_distance_across_A": "The shortest distance between an atom of the substrate and one of the film.", "contact_potential_eV": "The film's work function less the substrate's, on the bare faces that join."}, "search": ["the learned potential PET-MAD, with D3's dispersion, relaxed 32 placings of 2 pairs of endings, and has a work of separation of 4.75 J/m² for this one", "TaAs ends, before relaxing and in one cell of its face, in As, Ta at 0.6 Å, Ta at 1.4 Å, As at 2.5 Å"], "other_endings": ["in the same DFT with TaAs ending in As, As at 0.8 Å, Ta at 1.4 Å, Ta at 2.2 Å, which ranks 0.95 J/m² behind: contact potential +0.76 eV and work of separation 3.62 J/m², with a bare work function of 5.45 eV for TaAs and As–Mo nearest across (its joined cell's furthest atom, of Mo, moved 0.29 Å)"], "bonding": "shortest distance across 2.50 Å (As–Mo, the film's atom first); contacts within 1.17 times their covalent radii and 0.7 Å of both atoms' shortest: As–Mo 14.3 per nm² at 2.50–2.95 Å, Ta–Mo 16.6 per nm² at 2.73–3.40 Å", "structure": {"cell_A": [[-3.636, -5.142, 0.0], [4.545, -5.142, 0.0], [0.0, 0.0, 38.4]], "symbols": "Mo Mo Mo Mo Mo Mo Mo Mo Mo Mo Mo Mo Mo Mo Mo Mo Mo Mo Mo Mo Mo Mo Mo Mo Mo Mo Mo Mo Mo Mo Mo Mo Mo Mo Mo Mo As Ta Ta As As Ta Ta As As Ta Ta As As Ta Ta As As Ta Ta As As Ta Ta As As Ta Ta As As Ta Ta As", "substrate_atoms": 36, "positions_from_the_learned_potential_A": [[0.91, -6.42, 6.64], [-0.0, -7.71, 8.76], [0.91, -6.43, 10.98], [0.01, -7.71, 13.19], [0.92, -6.42, 15.42], [0.04, -7.72, 17.49], [-0.0, -3.85, 6.64], [-0.91, -5.14, 8.76], [0.0, -3.86, 10.98], [-0.91, -5.14, 13.19], [-0.01, -3.85, 15.45], [-0.89, -5.06, 17.68], [3.63, -6.42, 6.64], [-1.82, -2.57, 8.76], [-0.91, -1.29, 10.98], [-1.81, -2.57, 13.2], [3.62, -6.44, 15.45], [-1.78, -2.53, 17.81], [2.73, -3.85, 6.64], [1.82, -5.14, 8.76], [2.73, -3.86, 10.98], [1.82, -5.14, 13.2], [2.72, -3.87, 15.38], [1.7, -5.22, 17.71], [-1.82, -6.42, 6.64], [0.91, -2.57, 8.76], [-1.82, -6.43, 10.98], [0.91, -2.57, 13.2], [-1.82, -6.42, 15.4], [1.01, -2.6, 17.57], [1.82, -9.0, 6.64], [-0.0, -0.0, 8.76], [1.82, -9.0, 10.98], [4.54, -5.14, 13.2], [-2.71, -3.86, 15.43], [4.5, -5.09, 17.52], [-0.07, -1.63, 31.76], [0.32, -8.19, 30.45], [3.03, -5.84, 29.79], [-1.86, -3.27, 29.29], [0.64, -1.13, 28.31], [1.2, -7.41, 27.29], [3.72, -5.27, 26.43], [-1.13, -2.64, 25.92], [-2.23, -5.64, 25.08], [1.96, -6.77, 24.0], [0.81, -9.81, 23.17], [-0.4, -2.05, 22.59], [0.79, -7.59, 21.86], [2.63, -6.2, 20.64], [1.75, -9.05, 19.91], [0.45, -1.29, 19.61], [2.2, -4.2, 31.76], [-1.95, -5.62, 30.45], [0.75, -3.27, 29.79], [0.41, -5.84, 29.29], [2.91, -3.7, 28.31], [-1.07, -4.84, 27.29], [1.45, -2.7, 26.43], [1.15, -5.21, 25.92], [0.04, -8.22, 25.08], [-0.32, -4.2, 24.01], [-1.46, -7.24, 23.18], [1.85, -4.59, 22.58], [-1.48, -5.03, 21.87], [0.31, -3.69, 20.5], [-0.55, -6.48, 19.91], [2.78, -3.88, 19.54]], "relaxed_positions_A": [[0.91, -6.42, 6.64], [0.0, -7.71, 8.76], [0.91, -6.43, 10.98], [0.0, -7.72, 13.2], [0.91, -6.42, 15.41], [0.03, -7.7, 17.52], [-0.0, -3.85, 6.64], [-0.91, -5.14, 8.76], [0.0, -3.86, 10.98], [-0.92, -5.14, 13.21], [-0.02, -3.85, 15.46], [-0.9, -5.05, 17.68], [3.63, -6.42, 6.64], [-1.82, -2.57, 8.76], [-0.91, -1.29, 10.98], [-1.81, -2.57, 13.21], [3.63, -6.45, 15.44], [-1.82, -2.53, 17.8], [2.73, -3.85, 6.64], [1.82, -5.14, 8.76], [2.73, -3.86, 10.98], [1.81, -5.14, 13.21], [2.72, -3.87, 15.39], [1.71, -5.22, 17.7], [-1.82, -6.42, 6.64], [0.91, -2.57, 8.76], [-1.82, -6.43, 10.98], [0.91, -2.57, 13.21], [-1.83, -6.42, 15.41], [0.99, -2.61, 17.59], [1.82, -9.0, 6.64], [0.0, -0.0, 8.76], [1.82, -9.0, 10.98], [4.54, -5.14, 13.21], [-2.72, -3.86, 15.43], [4.48, -5.12, 17.55], [-0.03, -1.63, 31.82], [0.36, -8.18, 30.51], [3.06, -5.83, 29.85], [-1.83, -3.26, 29.34], [0.67, -1.13, 28.37], [1.24, -7.4, 27.35], [3.76, -5.27, 26.49], [-1.09, -2.63, 25.98], [-2.2, -5.64, 25.14], [1.99, -6.77, 24.05], [0.84, -9.81, 23.22], [-0.37, -2.04, 22.63], [0.83, -7.59, 21.89], [2.67, -6.2, 20.68], [1.76, -9.07, 19.94], [0.48, -1.3, 19.65], [2.24, -4.2, 31.82], [-1.92, -5.61, 30.51], [0.79, -3.26, 29.85], [0.45, -5.83, 29.34], [2.94, -3.7, 28.37], [-1.04, -4.83, 27.35], [1.48, -2.7, 26.49], [1.18, -5.2, 25.98], [0.08, -8.21, 25.14], [-0.28, -4.2, 24.06], [-1.41, -7.23, 23.23], [1.89, -4.58, 22.61], [-1.44, -5.01, 21.92], [0.35, -3.68, 20.54], [-0.53, -6.48, 19.98], [2.78, -3.87, 19.55]], "largest_force_eV_per_A": 0.074}, "notes_on_the_results": {"warnings": ["TaAs has few states at its Fermi level, which its faces, strain or doping can therefore move, and it's calculated without spin–orbit coupling."]}, "run_times": ["structure search with the learned potential PET-MAD and D3 (68 atoms): 113 s on 16 vCPUs (AMD EPYC).", "r²SCAN+rVV10 relaxation of a slab in our DFT code, 5 runs (32 to 68 atoms): 35 to 434 s each on 16 vCPUs (AMD EPYC, Intel Xeon).", "r²SCAN+rVV10 single point of a slab in our DFT code, 2 runs (68 atoms): 181 to 247 s each on 60 vCPUs (AMD EPYC, Intel Xeon).", "r²SCAN+rVV10 single point of a slab in our DFT code, 3 runs (32 to 36 atoms): 54 to 104 s each on 16 vCPUs (AMD EPYC, Intel Xeon)."]}